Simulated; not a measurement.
{"formula": "Cu3Sn(PO4)4", "space_group": "Pm", "property": "surface energy and band edges", "of": {"face": "(0 1 0)", "terminations": ["2 O, with CuSnP2O4 at 1.18 Å beneath it as cut", "2 O, with Cu2P2O4 at 1.21 Å beneath it as cut"]}, "method": {"name": "r²SCAN on a slab, with HSE06 for the band edges that are marked so", "program": "dft", "known_error": "Magnets with a gap are untested, and on ten faces of other crystals ionisation energies were on average 0.8 eV too low in r²SCAN and 0.4 eV off in HSE06, and up to 1.7 and 1.1 too low."}, "notes": ["The slab was started in the crystal's magnetic order, and no other was tried at the face.", "The band edges given are the crystal's own.", "The surface stress is rough: in our test on one face of a metal, it went from 0.8 to 1.9 N/m with the mesh and the thickness.", "The moments are sizes, for each element's outermost atoms, however deep those lie. Each is within a sphere whose radius is about 0.4 of its atom's shortest bond, so a change in that bond at the face changes the value by that alone.", "The cut breaks 6.0 Cu–O (1.85 to 1.94 Å) and 2.0 Sn–O (2.03 Å) bonds per nm², for the two new faces together.", "The slab's two sides differ, so its energy and stress are their means, and any pair of numbers is in the order of the terminations.", "The slab's atoms weren't shaken in DFT, so any distortion that orders the orbitals at the face may have been missed. In our tests with a U on six faces whose ions have a choice of orbitals, shaking lowered two surface energies, by 12 and 23%.", "The slab is bare and stoichiometric. A learned potential (PET-OMat) chose its cut and starting positions, from which r²SCAN relaxed it, with its middle held. A reconstruction may have been missed.", "The values leave out spin–orbit coupling.", "The remaining notes are on the crystal's structure and ground state.", "r²SCAN can choose the wrong magnetic order, or give one to a crystal that really has none."], "caution": "Some of these results are doubtful; see the notes after them.", "structure": {"cell": {"a": 5.027, "b": 5.987, "c": 9.917, "beta": 92.35}, "sites": [["Cu", "1a", 0, 0, 0], ["Cu", "1a", 0.243, 0, 0.4977], ["Cu", "1b", 0.5023, 0.5, 0.8861], ["Sn", "1b", 0.8362, 0.5, 0.403], ["P", "1a", 0.4342, 0, 0.8051], ["P", "1a", 0.8019, 0, 0.2883], ["P", "1b", 0.2995, 0.5, 0.59], ["P", "1b", 0.961, 0.5, 0.0789], ["O", "1a", 0.0993, 0, 0.3221], ["O", "1a", 0.1347, 0, 0.8309], ["O", "1a", 0.4632, 0, 0.6527], ["O", "1a", 0.76, 0, 0.1345], ["O", "1b", 0.031, 0.5, 0.2321], ["O", "1b", 0.2631, 0.5, 0.7407], ["O", "1b", 0.5934, 0.5, 0.5608], ["O", "1b", 0.6564, 0.5, 0.0583], ["O", "2c", 0.0946, 0.299, 0.0132], ["O", "2c", 0.1354, 0.3084, 0.5175], ["O", "2c", 0.5842, 0.2, 0.8712], ["O", "2c", 0.6602, 0.2052, 0.3507]], "relaxed_in": "r²SCAN", "starting_structure": "a calculated one from the Materials Project", "slab": {"atoms": 96, "thickness_A": 23.9, "surface_cell": {"a": 5.03, "b": 9.92, "gamma": 92.3}}}, "values": {"mean_surface_energy_J_per_m2": 0.51, "ionisation_energy_eV": [7.9, 8.22], "electron_affinity_eV": [7.58, 7.9], "ionisation_energy_hse06_eV": [9.16, 8.81], "electron_affinity_hse06_eV": [7.71, 7.36], "work_function_eV": [7.8, 8.12], "mean_tensile_surface_stress_averaged_over_directions_N_per_m": 1.5, "outer_atoms_move_out_from_slab_middle_A": [{"O": {"least": -0.14, "greatest": 0.14}}, {"O": -0.23}], "moment_within_spheres_of_topmost_atoms_μB": [{"Cu": 0.82}, {"Cu": {"least": 0.26, "greatest": 0.79}}], "their_moment_within_spheres_in_the_crystal_μB": [{"Cu": 0.0}, {"Cu": {"least": 0.02, "greatest": 0.63}}]}, "ground_state": {"method": "r²SCAN", "program": "dft", "energy_above_hull_meV_per_atom": 80, "magnetic_order": "antiferromagnetic"}, "notes_on_the_results": {"notes": ["Those differ slightly, which adds to the error of any difference between the runs, and can by itself fail a check.", "The slab has no gap. That may be because its faces have states of their own or charge passes between them, but also because its d or f electrons have filled other orbitals than in the crystal, so all its values are doubtful.", "HSE06 was run on a mesh that is coarse for a slab with no gap, so its band edges are less sure.", "HSE06 changes the step in potential across the face by 0.4 eV, far more than usual, so its band edges are less sure.", "The surface stress isn't converged with thickness: a thinner slab gives 1.2 N/m.", "The remaining notes are on the crystal's structure and ground state.", "Without a U, the gap in r²SCAN of a compound with moments on an open d shell can be several times too narrow."]}, "run_times": {"this_property": ["The learned potential PET-OMat, first guess at the structure, which DFT may not use (48 atoms): 13 s on 4 vCPUs (Intel Xeon).", "The learned potential PET-OMat, screening and relaxations of candidate slabs, 7 runs: from 8 s (at most 96 atoms) to 17 min (at most 200 atoms, 9 faces) on 16 vCPUs, summing to 40 min.", "r²SCAN single point, 19 runs (spin-polarised): from 39 s (48 atoms, 72 k-points) to 22 min (96 atoms, 66 k-points, cell with vacuum) on 16 vCPUs, summing to 1.9 h.", "r²SCAN single point, 6 runs (spin-polarised, cell with vacuum): from 13 min (192 atoms, 30 k-points) to 79 min (240 atoms, 25 k-points) on 32 vCPUs, summing to 3.9 h.", "r²SCAN relaxation in a fixed cell (144 atoms, 6 k-points, spin-polarised, cell with vacuum, 9 steps): 2.9 h on 16 vCPUs (Intel Xeon).", "r²SCAN relaxation in a fixed cell, 5 runs (spin-polarised, cell with vacuum): from 1.7 min (48 atoms, 15 k-points, 9 steps) to 31 min (96 atoms, 32 k-points, 9 steps) on 16 vCPUs, summing to 57 min.", "r²SCAN relaxation in a fixed cell, 3 runs (16 k-points, spin-polarised, cell with vacuum): from 20 min (144 atoms, 7 steps) to 47 min (240 atoms, 6 steps) on 32 vCPUs (Intel Xeon), summing to 88 min.", "r²SCAN single point with band energies (192 atoms, 30 k-points, bands at 12 k-points, spin-polarised, cell with vacuum): 17 min on 32 vCPUs (Intel Xeon).", "r²SCAN single point with band energies, 2 runs (48 atoms, bands at 1 k-point, spin-polarised): 20 s (16 k-points) and 52 s (54 k-points) on 16 vCPUs.", "HSE06 single point with band energies (48 atoms, 16 k-points, bands at 2 k-points, spin-polarised): 4.8 min on 32 vCPUs (Intel Xeon).", "HSE06 single point, 2 runs (144 atoms, spin-polarised, cell with vacuum): 15 min (4 k-points) and 40 min (6 k-points) on 32 vCPUs.", "HSE06 single point (48 atoms, 12 k-points, spin-polarised, cell with vacuum): 3.9 min on 16 vCPUs (AMD EPYC).", "Together these used 318 vCPU-hours.", "These runs were for 4 cuts of its faces together."]}}